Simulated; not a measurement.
{"formula": "LaIr4Sn6", "space_group": "I-42m", "property": "electric field gradients and quadrupole couplings", "method": {"name": "r²SCAN", "program": "dft", "known_error": "These runs use's own PAW data, which differ from the ground state's."}, "notes": ["The gradients are for atoms at rest. Vzz is the tensor's principal value of largest size. A coupling is the size of eQVzz/h, for the isotope's tabulated quadrupole moment Q (Stone, IAEA, INDC(NDS)-0833, 2021). A site's number counts its element's sites in the structure's order.", "Spin–orbit coupling is left out, which can move the gradients at and beside Ir and Sn. In our tests it moved some heavy elements' by next to nothing, and Bi's in Bi₂Se₃ by over half."], "caution": "Some of these results are doubtful; see the notes after them.", "structure": {"cell": {"a": 7.061, "c": 9.658}, "sites": [["La", "2a", 0, 0, 0], ["Ir", "8i", 0.185, 0.185, 0.4193], ["Sn", "4c", 0, 0.5, 0], ["Sn", "8i", 0.1665, 0.1665, 0.698]], "relaxed_in": "r²SCAN", "starting_structure": "a calculated one from the Alexandria database"}, "values": {"sites": {"La": {"Vzz_1e21_V_per_m2": 19.8, "asymmetry": 0.0, "isotope": "139La", "quadrupole_coupling_size_MHz": 98.7, "highest_NQR_line_MHz": 21.1}, "Ir": {"Vzz_1e21_V_per_m2": -7.0, "asymmetry": 0.56, "Vzz_axis": "at 61° to its shortest bond (to Sn)", "isotope": "191Ir", "quadrupole_coupling_size_MHz": 138, "highest_NQR_line_MHz": 72.6}, "Sn1": {"Vzz_1e21_V_per_m2": 33.4, "asymmetry": 0.07}, "Sn2": {"Vzz_1e21_V_per_m2": -22.7, "asymmetry": 0.08}}}, "ground_state": {"method": "r²SCAN", "program": "dft", "energy_above_hull_meV_per_atom": 0, "magnetic_order": "none"}, "notes_on_the_results": {"notes": ["At Ir, a coarser mesh of k-points changes the gradient by 5%.", "By Löwdin's projections in the DFT code, Ir's d orbitals hold 8.20 electrons, and dxy + dx²−y² − (dxz + dyz)/2 − dz² is −0.13, with z along the axis of Vzz. These counts move charge from anions to cations, so they compare only between sites with like neighbours, and to about 0.03 electron. A positive imbalance makes Vzz more positive, but uneven p orbitals, which aren't counted, often outweigh it.", "The gradient at Ir is less sure than the known error says.", "At La, Sn1 and Sn2, a coarser mesh of k-points may change the gradient by up to a quarter, or by 0.04 × 10²¹ V/m² where it is small."]}, "run_times": {"this_property": ["r²SCAN single point with electric field gradients (11 atoms, 9×9×9 k-mesh): 59 s on 4 vCPUs (Intel Xeon).", "r²SCAN single point with electric field gradients on a coarser k-mesh as a check (11 atoms, 7×7×7 k-mesh): 56 s on 4 vCPUs (Intel Xeon).", "r²SCAN single point (11 atoms, 7×7×7 k-mesh): 57 s on 4 vCPUs (Intel Xeon).", "Together these used 11 vCPU-minutes."]}}